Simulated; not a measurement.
{"formula": "V12MoSn3", "space_group": "Pmmm", "property": "Bader charges", "method": {"name": "r²SCAN, with Bader's analysis of the density", "program": "our DFT code", "known_error": "In our tests on over 100 crystals, our DFT code's and VASP's mean charges of an element differed by 0.01 e in the median, and by about 0.3 e at most, in perchlorates, where our DFT code's match a calculation with all the electrons."}, "notes": ["A Bader charge is not an oxidation state: in a salt it's usually smaller, and in an alloy it also counts how the atoms share the space.", "Our own script averages the atoms' charges, and gives any maximum of the density on a bond between two like atoms of a non-metal or metalloid to those atoms.", "Electrons between the atoms, as in an electride, count as an atom's unless the density has a maximum there.", "The values leave out spin–orbit coupling."], "caution": "The crystal's structure or ground state is in some doubt; see the notes after the results.", "values": {"mean_charges_e": {"V": 0.41, "Mo": -1.28, "Sn": -1.22}, "mean_basin_volumes_Å3": {"V": 12.6, "Mo": 20.3, "Sn": 22.0}}, "structure": {"cell": {"a": 4.911, "b": 4.929, "c": 9.801}, "sites": [["V", "2i", 0.26, 0, 0], ["V", "2j", 0.2507, 0, 0.5], ["V", "2r", 0, 0.5, 0.1176], ["V", "2r", 0, 0.5, 0.3717], ["V", "4v", 0.5, 0.2592, 0.2408], ["Mo", "1f", 0.5, 0.5, 0], ["Sn", "1h", 0.5, 0.5, 0.5], ["Sn", "2q", 0, 0, 0.2489]], "relaxed_in": "r²SCAN", "starting_structure": "a calculated one from the Alexandria database"}, "ground_state": {"method": "r²SCAN", "program": "our DFT code", "energy_above_hull_meV_per_atom": 44, "magnetic_order": "antiferromagnetic"}, "notes_on_the_results": {"notes": ["The remaining notes are on the crystal's structure and ground state.", "DFT often gives a metal weak moments that the real one lacks, so this one's may not be real.", "In its magnetic order, a distortion strains the crystal by up to 0.3% and shifts atoms by up to 0.02 Å, which is averaged out in the structure that is given."]}, "run_times": {"this_property": ["Our DFT code, r²SCAN single point with Bader charges (16 atoms, 392 k-points, spin-polarised): 6.3 min on 16 vCPUs (AMD EPYC)."]}}